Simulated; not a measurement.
{"material": "amorphous Ta₉₁Hf₉ oxide", "nominal_atomic_percent": {"Hf": 2.6, "O": 71.06, "Ta": 26.34}, "how_its_cells_were_made": "The learned potential PET-MAD-S 1.6 cooled 6 melts of about 99 atoms (starting temperature 4100 to 4500 K) at 91 to 99 K/ps, with its pressure corrected to DFT's, to 45% of their starting temperature, and then to 300 K in a few ps. VASP, in r²SCAN+rVV10 without spin, then relaxed each glass's atoms and volume at 0 K. Springs kept the hot anions from pairing. So fast a quench leaves more disorder than a real glass has, and the composition may really crystallise or unmix.", "cell": "Number 2 of 6. One cell's values scatter about the glass's.", "atoms_in_the_cell": {"Hf": 2, "O": 69, "Ta": 26}, "structure": {"method": "A learned potential's quench, last relaxed in r²SCAN+rVV10 by our DFT code.", "cubic_cell_side_angstrom": 10.791, "positions_angstrom": {"Hf": [[1.65, 7.9, 6.14], [9.79, 3.65, 7.1]], "O": [[8.43, 4.54, 8.23], [2.96, 0.6, 8.38], [6.91, 0.71, 5.95], [3.07, 6.21, 6.08], [1.79, 1.52, 6.44], [6.08, 3.87, 4.95], [0.4, 4.28, 8.49], [0.05, 6.43, 3.65], [9.2, 4.59, 5.39], [10.69, 3.59, 0.52], [0.85, 3.65, 5.87], [9.98, 10.19, 8.26], [6.08, 8.19, 0.11], [8.28, 6.92, 4.04], [7.55, 8.7, 2.07], [4.18, 1.55, 10.72], [5.27, 2.03, 8.21], [2.51, 7.91, 1.84], [2.64, 3.37, 8.41], [2.79, 2.97, 3.42], [1.27, 1.51, 9.88], [4.96, 9.77, 6.58], [0.38, 7.87, 8.03], [5.0, 10.33, 9.46], [9.76, 0.28, 5.64], [9.57, 6.86, 1.24], [10.26, 1.73, 7.77], [1.64, 9.74, 9.51], [0.4, 8.98, 2.43], [3.0, 8.34, 7.58], [0.94, 7.05, 10.77], [8.88, 9.31, 0.13], [1.19, 0.46, 3.95], [1.89, 0.33, 1.37], [7.02, 5.83, 10.21], [3.8, 9.72, 1.02], [8.52, 7.51, 9.26], [5.21, 3.66, 1.98], [5.79, 6.8, 5.1], [4.43, 5.78, 0.9], [4.24, 1.39, 5.63], [6.56, 9.33, 4.38], [6.07, 1.24, 3.7], [10.17, 8.34, 5.66], [1.18, 9.89, 6.59], [6.04, 7.65, 8.17], [6.83, 0.52, 0.75], [6.92, 6.31, 1.87], [8.14, 3.97, 1.51], [0.16, 2.92, 3.36], [8.28, 2.45, 6.47], [7.94, 9.51, 7.11], [9.18, 10.29, 3.27], [5.8, 5.19, 7.29], [3.85, 10.23, 3.71], [9.49, 1.2, 1.23], [0.57, 6.09, 6.32], [1.73, 8.77, 4.38], [7.57, 0.91, 8.87], [4.92, 7.89, 2.71], [3.52, 3.82, 6.23], [3.67, 7.96, 9.89], [8.49, 6.79, 6.85], [1.81, 5.51, 2.11], [4.05, 5.29, 3.74], [2.29, 6.0, 8.59], [8.47, 2.45, 3.54], [6.39, 3.17, 10.39], [2.65, 3.71, 0.42]], "Ta": [[7.21, 5.96, 8.22], [0.99, 0.37, 7.9], [8.33, 10.41, 1.47], [9.66, 6.34, 5.13], [6.59, 7.67, 3.58], [0.63, 7.09, 1.95], [1.49, 2.31, 4.54], [1.81, 7.71, 9.31], [10.58, 9.94, 4.45], [3.69, 2.06, 7.29], [4.81, 5.26, 5.48], [4.49, 7.71, 0.89], [7.16, 2.35, 4.81], [7.96, 7.47, 0.48], [9.63, 2.87, 1.96], [5.29, 10.71, 4.87], [2.95, 0.18, 10.55], [3.36, 4.44, 2.16], [1.3, 3.35, 10.01], [8.51, 0.6, 7.26], [6.44, 4.57, 0.94], [9.28, 8.4, 7.77], [2.39, 9.71, 2.59], [4.74, 8.92, 8.2], [6.01, 1.37, 9.96], [2.0, 4.85, 7.1]]}}, "density": {"method": "The volume that VASP's r²SCAN+rVV10 gave after the learned potential's quench.", "known_error": "It was 4% from the measured density (root mean square) in 45 oxide glasses and dense films.", "g_per_cm3": 8.15}, "thermal_conductivity": {"method": "Calculated by the harmonic theory of Allen and Feldman, in r²SCAN+rVV10 without spin, by our plane-wave PAW DFT code. That relaxed the cell's atoms again at its volume, to 0.003 eV/Å, and found its force constants by perturbation theory, at 500 eV and Γ. They were interpolated to 4×4×4 wavevectors, with the long-ranged forces of the Born charges. A mode's diffusivity sums its couplings to the others by the heat flux, and we gave that sum's delta function a Gaussian's standard deviation of 1.1 meV, which is four spacings of the lower half of the modes. The modes have Bose–Einstein statistics, and the structure is frozen at every temperature. Anharmonicity, the long free paths of sound waves, any electrons' heat and a film's interfaces are left out.", "known_error": "It usually reads low, and it failed its check on films. For about 55 bulk oxide glasses at room temperature, it gave a median 0.8 of the measured value, and 0.65 to 1.1 for eight in ten. About a quarter of those were measured as diffusivities, which we multiplied by our own heat capacities. For 19 oxide and nitride films the median was 0.8 too, but that range was 0.5 to 1.6, and it predicted the changes between one laboratory's films no better than assuming none. In–Zn and In–Ga–Zn oxides read 0.45 to 0.75, and no oxide of Hf or Zr could be checked. Other temperatures are nearly unchecked, and the cold values can be much lower still, as Si₃N₄'s was at 100 K.", "at_300_k_w_per_m_k": 0.795, "along_x_y_and_z_at_300_k_w_per_m_k": [0.836, 0.745, 0.805], "by_temperature_w_per_m_k": {"100 K": 0.404, "150 K": 0.552, "200 K": 0.659, "250 K": 0.737, "300 K": 0.795, "400 K": 0.872, "500 K": 0.917, "600 K": 0.945}}, "dielectric_response": {"method": "Perturbation theory in r²SCAN+rVV10 by our DFT code, on a shifted 2×2×2 mesh, with the ions' part from the harmonic modes at Γ. One soft mode can dominate that part in a cell.", "known_error": "These weren't themselves checked against measurements. In 356 oxide cells both constants were a median 2% above those of a method in VASP, whose static constant erred by about 25% against measured oxides. That one was 1.6 to 1.8 times too high for five of nine films with much La or Zr, and only 0.4 to 0.6 of the four highest measured constants, those of Nb₂O₅, SrTa₂O₆, LaLuO₃ and a bismuth borate.", "electronic_dielectric_constant": 4.68, "static_dielectric_constant": 23.7, "mean_born_charges_e": {"Hf": 5.33, "O": -2.63, "Ta": 6.56}}, "run_times": ["r²SCAN+rVV10 relaxation, perturbation theory with a field and Allen–Feldman sums in our DFT code (97 atoms): 630 s on 16 vCPUs (AMD EPYC)."]}